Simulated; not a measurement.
{"property": "how strain changes a hop's barrier", "host": "wurtzite AlN", "formula": "AlN", "defect": "an interstitial O", "symbol": "O_i", "method": "Plane-wave PAW DFT, in a supercell of 160 sites with one k-point away from Γ, Gaussian smearing of 0.01 eV and no symmetry, at 0 K and without vibrations, dispersion or spin–orbit coupling. The starts are the lowest form and the highest saddle of the lowest path for long-range travel that a search with elastic bands had found in r²SCAN, without strain and with an older build. r²SCAN relaxed the atoms to 0.005 eV/Å without strain, and to 0.01 at each strain of the series. The saddle, to twice those forces, came from a minimum-mode search that tested its curvature and order once but not its ends, and was mostly followed by relaxations across that mode and our own Newton steps along it. HSE06 and PBEsol each moved the atoms again, without strain. Each method has its own lattice and elastic constants, and its cutoff's middle is 570 eV in r²SCAN, 510 eV in HSE06 and 510 eV in PBEsol. Each relaxed cell was searched for lower electronic states. A strained one starts from the unstrained structure and magnetic order, so another form may come lower under strain. Dipoles come from the stress less the perfect supercell's, averaged over the defect's own symmetry. Charged formation energies have Kumagai and Oba's correction, with r²SCAN's static permittivity and its slope in the strain. Their dipoles take the band edge's own slope, in place of the program's estimated offset. A barrier is a plain difference of energies.", "known_error": "This kind missed its check against measurements. The main methods missed five measured migration volumes, all small, by 93% of their mean size on average. Only one was in a host with a gap, germanium, where r²SCAN has the right sign but over twice the size. No saddle's anisotropy was checked. A migration volume can depend on the supercell's size, mostly in oxides and Ge. In r²SCAN a larger supercell changed 13 of 77 migration volumes by over 10% and 0.5 Å³, with a median of 19% among those. Ten of them were among the 32 in oxides, and two among the five in Ge.", "definitions": "Strain and stress are positive in tension. The conventional cell's a lies along x and its b in the plane of x and y, and tensors are listed as xx, yy, zz, yz, xz and xy. The elastic dipole is minus the formation energy's slope in the strain, with the atoms' chemical potentials fixed. The relaxation volume is that energy's slope in the pressure, where 1 Å³ is 6.24 meV/GPa. It's the crystal's change of volume at a fixed number of sites. An atom's listed neighbours are only its nearest, and may leave out bonds that are over about a tenth longer. A charged defect's values depend on where its electrons go, and have the Fermi level tied to the valence band's top unless they name the conduction band. Where a strain splits either edge, dipoles and slopes take its mean. The barrier is the saddle's energy over the lowest form's, which needn't lie beside it, and leaves out the defect's formation. The migration dipole is the saddle's less the mean over the lowest form's orientations, and a positive migration volume means that pressure raises the barrier. Under biaxial strain the crystal is a film on the named plane with a free face, and under uniaxial stress a bar along the named direction with free sides, both by linear elasticity. Slopes are for the printed orientation under each equivalent plane or direction. The series takes at each sign the one that lowers the energy most, as if the defect could turn, and does so for the form and the saddle separately, so it gives the easiest copy of this hop, which needn't be enough for long-range travel. The barrier's slopes hold only while a strain splits the lowest form's orientations by less than kT.", "notes": ["This charge needn't be the stable one at a given Fermi level.", "Without strain, one such path runs only within one plane, or any equivalent one, and the search found none as low that spreads further."], "host_crystal": {"space_group": "P6_3mc", "a_b_c_Å": {"r²SCAN": [3.107, 3.107, 4.979], "HSE06": [3.105, 3.105, 4.968], "PBEsol": [3.113, 3.113, 4.982]}, "volume_per_atom_Å3": {"r²SCAN": 10.41, "HSE06": 10.37, "PBEsol": 10.45}, "bulk_modulus_GPa": {"r²SCAN": 210, "HSE06": 212, "PBEsol": 200}, "elastic_constants_in_r²SCAN_GPa": {"C11": 407, "C12": 137, "C13": 105, "C33": 383, "C44": 123, "C66": 135}, "band_gap_eV": {"r²SCAN": 4.91, "HSE06": 5.62, "PBEsol": 4.11}, "gap_under_pressure_meV_per_GPa": {"r²SCAN": 42.1, "HSE06": 43.7, "PBEsol": 41.2}}, "lowest_form": {"charge": -2, "net_spin_μB": 0, "structure_in_r²SCAN": {"point_group_within_0.1_Å": "3m", "in_words": "One O lies between the sites, with 3 Al at 1.78 to 1.79 Å.", "nearest_atoms_Å": ["O 0.00 0.00 0.00", "Al 0.00 1.65 -0.68", "Al 1.43 -0.83 -0.68", "Al -1.43 -0.82 -0.68"]}, "Bader_charges_and_volumes_in_r²SCAN": "O -1.77 e and 10.0 Å³; the perfect host's Al +2.50 e and 3.7 Å³; the perfect host's N -2.50 e and 17.1 Å³", "elastic_dipole_eV": {"r²SCAN": [20.8, 20.8, 3.8, 0.0, 0.0, 0.0], "HSE06": [20.9, 20.9, 3.5, 0.0, 0.0, 0.0], "PBEsol": [19.7, 19.7, 1.4, 0.0, 0.0, 0.0]}, "relaxation_volume_Å3": {"r²SCAN": 11.0, "HSE06": 10.9, "PBEsol": 10.2}, "relaxation_volume_with_the_Fermi_level_at_the_conduction_band_Å3": {"r²SCAN": -2.5, "HSE06": -3.1, "PBEsol": -3.0}}, "saddle": {"charge": -2, "net_spin_μB": 0, "structure_in_r²SCAN": {"point_group_within_0.1_Å": "1", "in_words": "One O lies between the sites, with 3 Al at 1.68 to 1.86 Å. One N lies between the sites, with 3 Al at 1.75 to 1.87 Å. A site of N, which in the perfect crystal has 4 neighbours at a mean 1.89 Å, is empty, with 3 Al at 1.83 to 2.06 Å and 1 Al at 2.21 Å from its middle. The host's other largest moves are N by 0.39 Å and Al by 0.35 Å.", "nearest_atoms_Å": ["N 0.82 -0.12 -0.72", "O -0.85 -0.12 0.95", "Al -1.77 1.23 0.58", "Al 0.14 0.20 -2.29", "Al 0.10 -1.49 0.35", "Al 1.68 1.08 0.29", "Al -0.12 0.19 2.64", "N -1.74 1.35 2.51"]}, "Bader_charges_and_volumes_in_r²SCAN": "O -1.75 e and 11.7 Å³; N -2.40 e and 15.9 Å³", "elastic_dipole_eV": {"r²SCAN": [25.0, 25.0, 5.5, -0.2, -2.6, -4.9], "HSE06": [24.9, 25.4, 5.5, -0.3, -2.5, -4.8], "PBEsol": [23.0, 24.1, 3.9, -0.4, -1.9, -4.6]}, "relaxation_volume_Å3": {"r²SCAN": 13.5, "HSE06": 13.4, "PBEsol": 12.9}, "relaxation_volume_with_the_Fermi_level_at_the_conduction_band_Å3": {"r²SCAN": 0.0, "HSE06": -0.6, "PBEsol": -0.3}}, "hop": {"largest_moves_between_its_ends": "O by (1.3, 1.1, -0.4) Å and N by (0.9, -0.7, -0.7) Å", "barrier_eV": {"r²SCAN": 1.17, "HSE06": 1.18, "PBEsol": 1.11}, "migration_dipole_eV": {"r²SCAN": [4.2, 4.2, 1.7, -0.2, -2.6, -4.9], "HSE06": [4.0, 4.4, 2.1, -0.3, -2.5, -4.8], "PBEsol": [3.4, 4.5, 2.5, -0.4, -1.9, -4.6]}, "migration_volume_Å3": {"r²SCAN": 2.5, "HSE06": 2.6, "PBEsol": 2.7}, "slopes_of_the_barrier": {"meV_per_%_of_biaxial_strain": {"(0 0 1)": {"r²SCAN": -74, "HSE06": -72, "PBEsol": -63}}, "meV_per_%_of_strain_under_uniaxial_stress": {"[1 0 0]": {"r²SCAN": -26, "HSE06": -23, "PBEsol": -15}, "[1 1 0]": {"r²SCAN": 27, "HSE06": 27, "PBEsol": 26}, "[0 1 0]": {"r²SCAN": -81, "HSE06": -81, "PBEsol": -77}}}, "classical_rates_with_an_assumed_prefactor_of_1e13_per_s": {"at_400_°C": {"log10_of_hops_per_s": {"r²SCAN": 4.2, "HSE06": 4.2, "PBEsol": 4.7}, "factor_at_1_GPa_of_pressure": {"r²SCAN": 0.76, "HSE06": 0.76, "PBEsol": 0.75}, "range_of_the_methods_in_decades": 0.5}, "at_1000_°C": {"log10_of_hops_per_s": {"r²SCAN": 8.3, "HSE06": 8.3, "PBEsol": 8.6}, "factor_at_1_GPa_of_pressure": {"r²SCAN": 0.87, "HSE06": 0.86, "PBEsol": 0.86}, "range_of_the_methods_in_decades": 0.3}}}, "agreement_of_the_methods": "Each of the defect's volumes and slopes has 3 methods. Of the 8 that aren't close to zero, they agree on every sign, and their range is a median 8% of the largest size.", "series_in_r²SCAN": {"hydrostatic_pressure": {"volume_change_%": [-1.5, 0.0, 1.5], "pressure_GPa": [3.24, 0.0, -3.05], "lowest_form": {"mean_distance_from_O_to_its_3_nearest_Al_Å": [1.791, 1.786, 1.783]}, "saddle": {"mean_distance_from_O_to_its_3_nearest_Al_Å": [1.767, 1.771, 1.774]}, "barrier_eV": [1.225, 1.175, 1.127]}, "biaxial_strain_on_(0 0 1)": {"strain_%": [-2.0, -1.0, 0.0, 1.0, 2.0], "stress_GPa": [-10.58, -5.08, 0.0, 4.68, 8.97], "volume_change_per_unit_strain": 1.45, "lowest_form": {"mean_distance_from_O_to_its_3_nearest_Al_Å": [1.768, 1.777, 1.786, 1.794, 1.801]}, "saddle": {"mean_distance_from_O_to_its_3_nearest_Al_Å": [1.763, 1.766, 1.771, 1.777, 1.78]}, "barrier_eV": [1.302, 1.244, 1.175, 1.096, 1.01]}, "uniaxial_stress_along_[1 0 0]_unless_another_is_named": {"strain_%": [-1.0, 0.0, 1.0], "stress_GPa": [-3.56, 0.0, 3.39], "volume_change_per_unit_strain": 0.52, "lowest_form": {"mean_distance_from_O_to_its_3_nearest_Al_Å": [1.785, 1.786, 1.79]}, "saddle": {"direction": ["[1 1 0]", null, "[0 1 0]"], "mean_distance_from_O_to_its_3_nearest_Al_Å": [1.773, 1.771, 1.776]}, "barrier_eV": [1.142, 1.175, 1.101]}}, "run_times": ["r²SCAN relaxation and search for lower states of the perfect supercell, in the DFT code (160 atoms): 79 s on 8 vCPUs (AMD EPYC).", "r²SCAN relaxation and search for lower states, in the DFT code (161 atoms): 101 s on 8 vCPUs (AMD EPYC).", "r²SCAN relaxations and searches for lower states under strain of the perfect supercell, in the DFT code, 5 runs (160 atoms): 119 to 241 s each on 8 vCPUs (AMD EPYC).", "r²SCAN relaxations and searches for lower states under strain, in the DFT code (161 atoms): 643 s on 8 vCPUs (AMD EPYC).", "r²SCAN saddle search and search for lower states, in the DFT code (161 atoms): 292 s on 8 vCPUs (AMD EPYC).", "r²SCAN saddle searches and searches for lower states under strain, in the DFT code (161 atoms): 617 s on 8 vCPUs (AMD EPYC).", "HSE06 relaxation and search for lower states of the perfect supercell, in the DFT code (160 atoms): 27 s on one H200.", "HSE06 relaxation and search for lower states, in the DFT code (161 atoms): 31 s on one H200.", "HSE06 saddle search and search for lower states, in the DFT code (161 atoms): 30 s on one H200.", "PBEsol relaxation and search for lower states of the perfect supercell, in the DFT code (160 atoms): 36 s on 8 vCPUs (AMD EPYC).", "PBEsol relaxation and search for lower states, in the DFT code (161 atoms): 46 s on 8 vCPUs (AMD EPYC).", "PBEsol saddle search and search for lower states, in the DFT code (161 atoms): 55 s on 8 vCPUs (AMD EPYC)."]}